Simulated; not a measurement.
{"formula": "BaNd2PtO5", "space_group": "P4/mbm", "property": "lattice thermal conductivity", "of": {"temperature_K": 300}, "method": {"name": "the phonons' Boltzmann equation with three-phonon, four-phonon and isotope scattering, and wave-like tunnelling between branches, on forces from r²SCAN", "program": "Our DFT code, phono3py 4.13 and FourPhonon 1.3, with our own scripts for the force constants", "known_error": "In our test of r²SCAN near 300 K on 44 crystals that are bonded in three dimensions, it lay typically 13% above single crystals' measured values and 50% above polycrystals', and one in ten was off by a factor of 2."}, "notes": ["The conductivity is a mean over directions, for the perfect lattice as it is at 0 K, whether or not that survives to this temperature.", "The force constants were fitted to the forces in 66 randomly displaced supercells, with Born charges found by perturbation theory in our DFT code with r²SCAN.", "The strongest bonds set the cubic forces' share, which says little of a loosely held atom.", "The carriers' medians are weighted by the heat that each mode carries, and that of the free path needn't be the product of the other two. These medians follow whichever modes still carry the heat, so more scattering can raise them.", "Branches are counted from the lowest at each wavevector.", "The phonons' mesh has 441 wavevectors, and a listed mode's share of the heat is that of all its equivalent wavevectors together. The modes nearest Γ also stand for the longer waves that the mesh misses, so their shares, and those of the lowest frequencies, depend on the mesh.", "Tunnelling between branches is in the conductivity, and is left out of the shares of the heat and of the medians.", "The 4f levels of Nd, which scatter phonons and hold heat in a real crystal, are left out.", "Wavevectors q are in the reciprocal axes of the conventional cell.", "Our tests of these vibrations against measurement had no crystal with a partly filled 4f shell in the core.", "The values leave out spin–orbit coupling.", "The remaining notes are on the crystal's structure and ground state.", "Nd is calculated as trivalent, with its 4f electrons held in the core, so their moment and levels are left out. Its PAW file is pslibrary's, regenerated with an added f projector that was set by agreement with VASP.", "The gap in r²SCAN is usually too narrow, but the 4f levels that are left out, above all Pr's and Tb's, can really lie inside a wide gap, and make the real one narrower still.", "With spin–orbit coupling a gap in r²SCAN is usually too narrow, so it needn't be nearer the real one than the gap without.", "The ground state's values with spin–orbit coupling are our DFT code's without it, plus the changes that VASP finds in r²SCAN, since our DFT code can't add it with our PAW files that hold 4f electrons in the core."], "caution": "The crystal's structure or ground state is in some doubt; see the notes after the results.", "values": {"conductivity_W_per_m_K": 3.0, "conductivity_by_axis_W_per_m_K": {"a": 2.8, "b": 2.8, "c": 3.3}, "isotopically_pure_conductivity_W_per_m_K": 3.0, "conductivity_in_100_nm_grains_W_per_m_K": 2.5, "conductivity_by_axis_within_one_100_nm_grain_W_per_m_K": {"a": 2.3, "b": 2.3, "c": 2.7}, "frequency_below_which_heat_is_carried_in_100_nm_grains_cm-1": {"50%": 81, "90%": 346}, "percent_of_heat_by_the_lowest_three_branches_in_100_nm_grains": 47, "lattice_thermal_diffusivity_mm2_per_s": 1.3, "isochoric_heat_capacity_MJ_per_m3_K": 2.31, "heat_carriers": {"median_free_path_nm": 12, "median_speed_km_per_s": 2.3, "median_lifetime_ps": 5.3, "percent_of_heat_capacity_that_carries_half_the_heat": 1.5}, "frequency_below_which_heat_is_carried_cm-1": {"50%": 56, "90%": 301}, "percent_of_heat_by_frequency_cm-1": {"0 to 50": 44, "50 to 100": 20, "100 to 150": 11, "150 to 200": 7, "200 to 250": 5, "250 to 300": 3, "300 to 350": 2, "350 to 400": 2, "400 to 450": 1, "over 450": 5}, "percent_of_heat_by_branch": {"1": 15, "2": 23, "3": 20, "4": 2, "5": 1, "6": 1, "7 to 54": 40}, "modes_that_carry_the_most_heat": [{"branch": 3, "at": "q = (1/7, 0, 0)", "equivalent_wavevectors": 4, "frequency_cm-1": 34, "speed_km_per_s": 4.7, "lifetime_ps": 18, "percent_of_heat": 4.2}, {"branch": 2, "at": "q = (1/7, 0, 0)", "equivalent_wavevectors": 4, "frequency_cm-1": 20, "speed_km_per_s": 2.8, "lifetime_ps": 47, "percent_of_heat": 4.0}, {"branch": 3, "at": "q = (1/7, 0, 1/9)", "equivalent_wavevectors": 8, "frequency_cm-1": 45, "speed_km_per_s": 4.5, "lifetime_ps": 11, "percent_of_heat": 3.8}, {"branch": 3, "at": "q = (0, 0, 1/9)", "equivalent_wavevectors": 2, "frequency_cm-1": 33, "speed_km_per_s": 5.3, "lifetime_ps": 30, "percent_of_heat": 3.7}, {"branch": 2, "at": "q = (1/7, 0, 1/9)", "equivalent_wavevectors": 8, "frequency_cm-1": 26, "speed_km_per_s": 2.7, "lifetime_ps": 29, "percent_of_heat": 3.6}, {"branch": 1, "at": "q = (1/7, 0, 1/9)", "equivalent_wavevectors": 8, "frequency_cm-1": 25, "speed_km_per_s": 2.6, "lifetime_ps": 19, "percent_of_heat": 2.2}, {"branch": 2, "at": "q = (1/7, 1/7, 1/9)", "equivalent_wavevectors": 8, "frequency_cm-1": 32, "speed_km_per_s": 2.7, "lifetime_ps": 19, "percent_of_heat": 2.1}, {"branch": 3, "at": "q = (1/7, 1/7, 1/9)", "equivalent_wavevectors": 8, "frequency_cm-1": 56, "speed_km_per_s": 4.2, "lifetime_ps": 7.6, "percent_of_heat": 2.0}], "heat_capacity_weighted_anharmonic_linewidth_percent_of_frequency": 2.9, "cubic_forces_at_classical_thermal_displacements_percent_of_harmonic": 15, "four_phonon_percent_of_heat_carrying_phonons_scattering": 11, "tunnelling_percent_of_conductivity": 14}, "structure": {"cell": {"a": 6.781, "c": 5.937}, "sites": [["Ba", "2a", 0, 0, 0], ["Nd", "4h", 0.1732, 0.6732, 0.5], ["Pt", "2d", 0, 0.5, 0], ["O", "2b", 0, 0, 0.5], ["O", "8k", 0.3603, 0.8603, 0.2525]], "relaxed_in": "r²SCAN", "starting_structure": "a measured one from the Crystallography Open Database"}, "ground_state": {"method": "r²SCAN", "program": "our DFT code", "energy_above_hull_meV_per_atom": 0, "magnetic_order_without_4f_moments": "none"}, "notes_on_the_results": {"notes": ["The conductivity would be 12% higher without four-phonon scattering, and unchanged in the relaxation-time approximation.", "Our own correction for the longest sound waves, which phono3py's mesh samples poorly, gives 10% of the conductivity.", "The grains' walls are taken to scatter every phonon. The conductivity in grains includes 0.43 W/(m K) of tunnelling, which was calculated again with the walls' scattering added to the modes' widths. The values by axis within one grain include tunnelling.", "Tunnelling isn't calculated again for the mean values without four-phonon scattering and with one isotope of each element, but is held at 0.43 W/(m K).", "By the fitted force constants, the lowest optical mode at Γ is 77 cm⁻¹, moving the atoms mostly along c, with 74% of its kinetic energy on Ba and 16% on Pt; and the lowest mode of the waves that double the cell, at X, is 56 cm⁻¹, moving the atoms mostly along c, with 47% of its kinetic energy on Ba, 33% on Nd and 13% on Pt. A mode can be low because its atoms are heavy, so these shares needn't show which atom is held most loosely.", "A separate calculation of its harmonic spectrum, by frozen waves, found no imaginary mode at its own wavevectors.", "The remaining notes are on the crystal's structure and ground state.", "The crystal's relaxation began in space group P-4b2 with 18 atoms in the primitive cell, and ended within 0.03 Å of the higher symmetry of space group P4/mbm.", "The ground state's band edges weren't searched for again with spin–orbit coupling, so its gap with that may be too wide."]}, "run_times": {"this_property": ["Drawing of randomly displaced supercells: 2 s on 4 vCPUs (AMD EPYC).", "Our DFT code, r²SCAN single point, 64 runs: from 11 s (54 atoms, 2×2×2 k-mesh) to 39 s (90 atoms, 2×2×2 k-mesh) on 16 vCPUs, summing to 20 min.", "Our DFT code, r²SCAN single point, 6 runs (54 atoms, 4 k-points): 22 to 29 s each on 4 vCPUs (AMD EPYC), summing to 2.6 min.", "Our DFT code, r²SCAN DFPT permittivity and Born charges with their ground state (18 atoms, 36 k-points, 128-point k-mesh for the field's response in a reduced basis): 2.1 min on 16 vCPUs (AMD EPYC).", "phono3py and FourPhonon, phonon Boltzmann transport with three-phonon scattering and randomly sampled four-phonon processes, after a fit of force constants to given forces (18 atoms, 441 three-phonon q-points): 3.0 min on 16 vCPUs (AMD EPYC).", "Together these used 6.7 vCPU-hours."]}}